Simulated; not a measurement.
{"formula": "CsAl(NH2)4", "space_group": "P4/n", "property": "electronic permittivity and Born charges", "method": {"name": "HSE06 perturbation theory, with the ions held, on the structure from r²SCAN+rVV10", "program": "dft", "known_error": "In our tests of HSE06 on 19 crystals without moments, the electronic permittivity was typically 2% from the measured one, and at worst 35% too low, but no tested crystal was molecular or hydrogen-bonded."}, "notes": ["The indices and the reflectance, at normal incidence, hold well below the gap and above the vibrations, and the polarisability is by Clausius and Mossotti's relation. A single permittivity is a mean over directions, and the single index and the reflectance follow from the mean electronic permittivity. The principal indices are listed lowest first, and the birefringence is their spread.", "Tensors have x along a and y in the plane of a and b, and a Born tensor is that of the atom at its site's listed position, with a row for each direction of the field. An element's sites are numbered in the structure's order.", "The structure's stability wasn't tested in HSE06.", "The remaining notes are on the crystal's structure and ground state.", "The gap in r²SCAN+rVV10 is typically 20 to 30% too narrow, by our tests."], "values": {"electronic_permittivity": 2.73, "refractive_index": 1.65, "principal_refractive_indices": [1.631, 1.665, 1.665], "birefringence": 0.033, "reflectance_below_the_gap": 0.061, "electronic_polarisability_Å3_per_formula_unit": 12.4, "electronic_permittivity_tensor": [[2.77, 0, 0], [0, 2.77, 0], [0, 0, 2.66]], "born_charges_e": [{"site": "Cs", "mean": 1.31, "tensor": [[1.36, 0.01, 0], [-0.01, 1.36, 0], [0, 0, 1.23]]}, {"site": "Al", "mean": 2.34, "tensor": [[2.18, 0.02, 0], [-0.02, 2.18, 0], [0, 0, 2.66]]}, {"site": "N", "mean": -1.42, "tensor": [[-1.46, 0.08, 0.04], [0.1, -1.44, 0.2], [0.04, 0.16, -1.37]]}, {"site": "H1", "mean": 0.28, "tensor": [[0.3, -0.01, 0.06], [0, 0.33, -0.02], [0, -0.04, 0.21]]}, {"site": "H2", "mean": 0.23, "tensor": [[0.22, -0.01, 0.12], [-0.02, 0.28, 0], [0.14, 0.02, 0.19]]}]}, "structure": {"origin_choice": 2, "cell": {"a": 7.392, "c": 5.208}, "sites": [["Cs", "2c", 0.25, 0.25, 0.2486], ["Al", "2a", 0.25, 0.75, 0], ["N", "8g", 0.0763, 0.6696, 0.2284], ["H", "8g", 0.0341, 0.4101, 0.7958], ["H", "8g", 0.0702, 0.7279, 0.4043]], "relaxed_in": "r²SCAN+rVV10", "starting_structure": "a calculated one from the Materials Project"}, "ground_state": {"method": "r²SCAN+rVV10", "program": "dft", "energy_above_hull_meV_per_atom": 0, "magnetic_order": "none"}, "run_times": {"this_property": ["HSE06 single point (28 atoms, 8 k-points): 8 s on 16 vCPUs (AMD EPYC).", "HSE06 DFPT permittivity and Born charges with their ground state (28 atoms, 8 k-points, further k-points of its own for the field's response): 32 s on 16 vCPUs (AMD EPYC).", "Together these used 11 vCPU-minutes."]}}